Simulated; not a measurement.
{"material": "amorphous Hf₀.₈Nb₀.₂O₁.₈N₀.₂ on 4H-SiC", "family": "amorphous insulators on GaN and silicon carbide", "design": {"channel": "4H-SiC", "host": "Hf", "guest": "Nb", "share": 0.2, "nitrogen": 0.1}, "what": "one periodic stack of amorphous Hf₀.₈Nb₀.₂O₁.₈N₀.₂ and 4H-SiC(0001), with two interfaces", "formula": "Hf24Nb6C120H24N8O63Si120", "method": "Quenched from the melt with the learned potential PET-MAD, and partly relaxed in r²SCAN with the channel's inner planes held. The barriers use this stack's line-up, HSE06 edges for the channel, and dielectric-dependent PBE0 edges for the vibrating glass. The channel is two mirrored halves, whose backs are capped with hydrogen and face each other across a gap.", "check_against_measurements": {"summary": "Barriers for holes were compared with 18 photoemission values from three groups, mostly of simple oxides on GaN. A change of insulator within one group's values was 0.63 eV off, against 1.03 eV for predicting no change, but among the metal oxides alone it was hardly better than predicting no change. Barriers for electrons failed the same check (1.6 eV off, no better than no change), and oxynitrides, the interface's own dipole and the other properties are unchecked.", "properties": {"barrier for holes": {"bar": "missed, with an error in a change of 0.63 eV, where 0.5 was allowed and predicting no change gives 1.03", "least_change_taken_as_resolved": "0.65 eV"}}, "failed": {"barrier for electrons": "an error in a change of 1.63 eV, against a bar of 0.50 and 1.60 for predicting no change"}}, "known_limit": "Against 12 measured cases on GaN and SiC, ten of this method's conduction edges were within about 0.8 eV, as often high as low. MgO's was about 3 eV too low, and that of an oxide of Al and Ti 1.5 eV too high. So a change in the barrier for electrons between insulators was no better than predicting none.", "caveats": ["By our own rule, a cell is partly crystallised if its cations' strongest Bragg peak is over half a perfect crystal's. Glassy ones have 0.15 to 0.4 of it, and some lie between.", "The hybrid's gaps of these glasses can miss those of real films by about 2 eV either way. Silica's is 9.9 eV against a measured 8.9 (Afanas'ev and Stesmans, 2000), and MgO's barriers on GaN are 2.3 eV for holes and 0.1 for electrons, against a measured 1.2 and 2.8 (Supardan and colleagues, 2019)."], "against_photoemission": "This very pair wasn't compared. In the check's HfO₂ on 4H-SiC, the insulator's conduction edge over the channel's valence edge is 0.23 eV above one group's measured value, and the barrier for holes is 0.57 eV above one group's measured value. Nitrogen moves the valence edge, and this design may miss by another amount.", "quench_ps": 13.8, "partly_crystallised": false, "strongest_bragg_peak_of_the_cations": 0.399, "barriers_ev": {"electrons": 0.106, "holes": 1.661}, "r2scan_gap_at_one_k_point_ev": 2.437, "largest_force_left_ev_angstrom": 0.052, "structure_from_learned_potential": {"lattice_angstrom": [[9.228, 5.328, 0.0], [-9.228, 5.328, 0.0], [0.0, 0.0, 43.742]], "sites_fractional": [["Si", 0.9948, 0.4975, 0.6279], ["Si", 0.1637, 0.8318, 0.6263], ["Si", 0.9984, 0.9976, 0.6265], ["Si", 0.1599, 0.3316, 0.625], ["Si", 0.3299, 0.6643, 0.6263], ["Si", 0.3287, 0.1665, 0.6262], ["Si", 0.4961, 0.4994, 0.6256], ["Si", 0.6662, 0.8341, 0.6268], ["Si", 0.4975, 0.996, 0.6274], ["Si", 0.6669, 0.3344, 0.6275], ["Si", 0.8278, 0.6644, 0.628], ["Si", 0.8309, 0.1666, 0.6279], ["C", 0.1627, 0.6647, 0.6126], ["C", 0.3321, 0.9999, 0.6129], ["C", 0.1629, 0.1647, 0.6116], ["C", 0.3298, 0.4982, 0.6117], ["C", 0.4986, 0.8318, 0.6122], ["C", 0.4982, 0.3321, 0.6127], ["C", 0.663, 0.6662, 0.6122], ["C", 0.8332, 0.0013, 0.6128], ["C", 0.6637, 0.1652, 0.6134], ["C", 0.8307, 0.5, 0.6124], ["C", 0.9968, 0.8307, 0.6125], ["C", 0.9943, 0.3319, 0.6121], ["Si", 0.1655, 0.6661, 0.5693], ["Si", 0.3334, 0.0001, 0.5692], ["Si", 0.1657, 0.166, 0.5687], ["Si", 0.333, 0.5, 0.5687], ["Si", 0.4999, 0.8331, 0.5691], ["Si", 0.5, 0.3331, 0.5692], ["Si", 0.666, 0.6666, 0.5691], ["Si", 0.8336, 0.0007, 0.5693], ["Si", 0.6663, 0.1665, 0.5695], ["Si", 0.833, 0.5001, 0.5694], ["Si", 0.9992, 0.8325, 0.5692], ["Si", 0.9984, 0.3329, 0.5691], ["C", 0.1667, 0.5, 0.5547], ["C", 0.3333, 0.8333, 0.5547], ["C", 0.1667, 1.0, 0.5547], ["C", 0.3333, 0.3333, 0.5547], ["C", 0.5, 0.6667, 0.5547], ["C", 0.5, 0.1667, 0.5547], ["C", 0.6667, 0.5, 0.5547], ["C", 0.8333, 0.8333, 0.5547], ["C", 0.6667, 1.0, 0.5547], ["C", 0.8333, 0.3333, 0.5547], ["C", 0.0, 0.6667, 0.5547], ["C", 0.0, 0.1667, 0.5547], ["Si", 0.1667, 0.5, 0.5114], ["Si", 0.3333, 0.8333, 0.5114], ["Si", 0.1667, 1.0, 0.5114], ["Si", 0.3333, 0.3333, 0.5114], ["Si", 0.5, 0.6667, 0.5114], ["Si", 0.5, 0.1667, 0.5114], ["Si", 0.6667, 0.5, 0.5114], ["Si", 0.8333, 0.8333, 0.5114], ["Si", 0.6667, 1.0, 0.5114], ["Si", 0.8333, 0.3333, 0.5114], ["Si", 0.0, 0.6667, 0.5114], ["Si", 0.0, 0.1667, 0.5114], ["C", 0.1667, 0.6667, 0.497], ["C", 0.3333, 0.0, 0.497], ["C", 0.1667, 0.1667, 0.497], ["C", 0.3333, 0.5, 0.497], ["C", 0.5, 0.8333, 0.497], ["C", 0.5, 0.3333, 0.497], ["C", 0.6667, 0.6667, 0.497], ["C", 0.8333, 0.0, 0.497], ["C", 0.6667, 0.1667, 0.497], ["C", 0.8333, 0.5, 0.497], ["C", 0.0, 0.8333, 0.497], ["C", 0.0, 0.3333, 0.497], ["Si", 0.1667, 0.6667, 0.4538], ["Si", 0.3333, 0.0, 0.4538], ["Si", 0.1667, 0.1667, 0.4538], ["Si", 0.3333, 0.5, 0.4538], ["Si", 0.5, 0.8333, 0.4538], ["Si", 0.5, 0.3333, 0.4538], ["Si", 0.6667, 0.6667, 0.4538], ["Si", 0.8333, 0.0, 0.4538], ["Si", 0.6667, 0.1667, 0.4538], ["Si", 0.8333, 0.5, 0.4538], ["Si", 0.0, 0.8333, 0.4538], ["Si", 0.0, 0.3333, 0.4538], ["C", 1.0, 0.5, 0.4395], ["C", 0.1667, 0.8333, 0.4395], ["C", 0.0, 0.0, 0.4395], ["C", 0.1667, 0.3333, 0.4395], ["C", 0.3333, 0.6667, 0.4395], ["C", 0.3333, 0.1667, 0.4395], ["C", 0.5, 0.5, 0.4395], ["C", 0.6667, 0.8333, 0.4395], ["C", 0.5, 1.0, 0.4395], ["C", 0.6667, 0.3333, 0.4395], ["C", 0.8333, 0.6667, 0.4395], ["C", 0.8333, 0.1667, 0.4395], ["Si", 1.0, 0.5, 0.3963], ["Si", 0.1667, 0.8333, 0.3963], ["Si", 0.0, 0.0, 0.3963], ["Si", 0.1667, 0.3333, 0.3963], ["Si", 0.3333, 0.6667, 0.3963], ["Si", 0.3333, 0.1667, 0.3963], ["Si", 0.5, 0.5, 0.3963], ["Si", 0.6667, 0.8333, 0.3963], ["Si", 0.5, 1.0, 0.3963], ["Si", 0.6667, 0.3333, 0.3963], ["Si", 0.8333, 0.6667, 0.3963], ["Si", 0.8333, 0.1667, 0.3963], ["C", 0.1667, 0.6667, 0.3818], ["C", 0.3333, 0.0, 0.3818], ["C", 0.1667, 0.1667, 0.3818], ["C", 0.3333, 0.5, 0.3818], ["C", 0.5, 0.8333, 0.3818], ["C", 0.5, 0.3333, 0.3818], ["C", 0.6667, 0.6667, 0.3818], ["C", 0.8333, 0.0, 0.3818], ["C", 0.6667, 0.1667, 0.3818], ["C", 0.8333, 0.5, 0.3818], ["C", 0.0, 0.8333, 0.3818], ["C", 0.0, 0.3333, 0.3818], ["H", 0.1667, 0.6667, 0.3574], ["H", 0.3333, 0.0, 0.3574], ["H", 0.1667, 0.1667, 0.3574], ["H", 0.3333, 0.5, 0.3574], ["H", 0.5, 0.8333, 0.3574], ["H", 0.5, 0.3333, 0.3574], ["H", 0.6667, 0.6667, 0.3574], ["H", 0.8333, 0.0, 0.3574], ["H", 0.6667, 0.1667, 0.3574], ["H", 0.8333, 0.5, 0.3574], ["H", 0.0, 0.8333, 0.3574], ["H", 0.0, 0.3333, 0.3574], ["Si", 0.0047, 0.5059, 0.9979], ["Si", 0.1702, 0.8338, 0.9994], ["Si", 0.0034, 0.0008, 0.9989], ["Si", 0.1704, 0.334, 0.9994], ["Si", 0.335, 0.669, 0.9992], ["Si", 0.3339, 0.168, 0.9995], ["Si", 0.5039, 0.5033, 0.0012], ["Si", 0.6722, 0.8414, 0.9986], ["Si", 0.5021, 0.0047, 0.0007], ["Si", 0.6666, 0.3378, 0.003], ["Si", 0.8312, 0.6635, 0.9981], ["Si", 0.8386, 0.1706, 0.9999], ["C", 0.1697, 0.6686, 0.014], ["C", 0.335, 0.0017, 0.0142], ["C", 0.1681, 0.1676, 0.0143], ["C", 0.3361, 0.5027, 0.014], ["C", 0.5029, 0.8369, 0.0134], ["C", 0.499, 0.3352, 0.0152], ["C", 0.6699, 0.6722, 0.0133], ["C", 0.8372, 0.0039, 0.0138], ["C", 0.6702, 0.1699, 0.0142], ["C", 0.8368, 0.5025, 0.0141], ["C", 0.0002, 0.831, 0.0128], ["C", 0.0037, 0.3375, 0.0128], ["Si", 0.167, 0.6669, 0.0573], ["Si", 0.3332, 1.0, 0.0575], ["Si", 0.1668, 0.1668, 0.0573], ["Si", 0.3336, 0.5004, 0.0574], ["Si", 0.5004, 0.8337, 0.0572], ["Si", 0.4991, 0.3335, 0.0581], ["Si", 0.6677, 0.6682, 0.0572], ["Si", 0.8341, 0.0006, 0.0572], ["Si", 0.6674, 0.1669, 0.0578], ["Si", 0.8348, 0.5012, 0.0575], ["Si", 0.9998, 0.8325, 0.0568], ["Si", 0.0007, 0.3342, 0.057], ["C", 0.1667, 0.5, 0.0718], ["C", 0.3333, 0.8333, 0.0718], ["C", 0.1667, 1.0, 0.0718], ["C", 0.3333, 0.3333, 0.0718], ["C", 0.5, 0.6667, 0.0718], ["C", 0.5, 0.1667, 0.0718], ["C", 0.6667, 0.5, 0.0718], ["C", 0.8333, 0.8333, 0.0718], ["C", 0.6667, 1.0, 0.0718], ["C", 0.8333, 0.3333, 0.0718], ["C", 0.0, 0.6667, 0.0718], ["C", 0.0, 0.1667, 0.0718], ["Si", 0.1667, 0.5, 0.1151], ["Si", 0.3333, 0.8333, 0.1151], ["Si", 0.1667, 1.0, 0.1151], ["Si", 0.3333, 0.3333, 0.1151], ["Si", 0.5, 0.6667, 0.1151], ["Si", 0.5, 0.1667, 0.1151], ["Si", 0.6667, 0.5, 0.1151], ["Si", 0.8333, 0.8333, 0.1151], ["Si", 0.6667, 1.0, 0.1151], ["Si", 0.8333, 0.3333, 0.1151], ["Si", 0.0, 0.6667, 0.1151], ["Si", 0.0, 0.1667, 0.1151], ["C", 0.1667, 0.6667, 0.1295], ["C", 0.3333, 0.0, 0.1295], ["C", 0.1667, 0.1667, 0.1295], ["C", 0.3333, 0.5, 0.1295], ["C", 0.5, 0.8333, 0.1295], ["C", 0.5, 0.3333, 0.1295], ["C", 0.6667, 0.6667, 0.1295], ["C", 0.8333, 0.0, 0.1295], ["C", 0.6667, 0.1667, 0.1295], ["C", 0.8333, 0.5, 0.1295], ["C", 0.0, 0.8333, 0.1295], ["C", 0.0, 0.3333, 0.1295], ["Si", 0.1667, 0.6667, 0.1727], ["Si", 0.3333, 0.0, 0.1727], ["Si", 0.1667, 0.1667, 0.1727], ["Si", 0.3333, 0.5, 0.1727], ["Si", 0.5, 0.8333, 0.1727], ["Si", 0.5, 0.3333, 0.1727], ["Si", 0.6667, 0.6667, 0.1727], ["Si", 0.8333, 0.0, 0.1727], ["Si", 0.6667, 0.1667, 0.1727], ["Si", 0.8333, 0.5, 0.1727], ["Si", 0.0, 0.8333, 0.1727], ["Si", 0.0, 0.3333, 0.1727], ["C", 1.0, 0.5, 0.187], ["C", 0.1667, 0.8333, 0.187], ["C", 0.0, 0.0, 0.187], ["C", 0.1667, 0.3333, 0.187], ["C", 0.3333, 0.6667, 0.187], ["C", 0.3333, 0.1667, 0.187], ["C", 0.5, 0.5, 0.187], ["C", 0.6667, 0.8333, 0.187], ["C", 0.5, 1.0, 0.187], ["C", 0.6667, 0.3333, 0.187], ["C", 0.8333, 0.6667, 0.187], ["C", 0.8333, 0.1667, 0.187], ["Si", 1.0, 0.5, 0.2302], ["Si", 0.1667, 0.8333, 0.2302], ["Si", 0.0, 0.0, 0.2302], ["Si", 0.1667, 0.3333, 0.2302], ["Si", 0.3333, 0.6667, 0.2302], ["Si", 0.3333, 0.1667, 0.2302], ["Si", 0.5, 0.5, 0.2302], ["Si", 0.6667, 0.8333, 0.2302], ["Si", 0.5, 1.0, 0.2302], ["Si", 0.6667, 0.3333, 0.2302], ["Si", 0.8333, 0.6667, 0.2302], ["Si", 0.8333, 0.1667, 0.2302], ["C", 0.1667, 0.6667, 0.2447], ["C", 0.3333, 0.0, 0.2447], ["C", 0.1667, 0.1667, 0.2447], ["C", 0.3333, 0.5, 0.2447], ["C", 0.5, 0.8333, 0.2447], ["C", 0.5, 0.3333, 0.2447], ["C", 0.6667, 0.6667, 0.2447], ["C", 0.8333, 0.0, 0.2447], ["C", 0.6667, 0.1667, 0.2447], ["C", 0.8333, 0.5, 0.2447], ["C", 0.0, 0.8333, 0.2447], ["C", 0.0, 0.3333, 0.2447], ["H", 0.1667, 0.6667, 0.2691], ["H", 0.3333, 0.0, 0.2691], ["H", 0.1667, 0.1667, 0.2691], ["H", 0.3333, 0.5, 0.2691], ["H", 0.5, 0.8333, 0.2691], ["H", 0.5, 0.3333, 0.2691], ["H", 0.6667, 0.6667, 0.2691], ["H", 0.8333, 0.0, 0.2691], ["H", 0.6667, 0.1667, 0.2691], ["H", 0.8333, 0.5, 0.2691], ["H", 0.0, 0.8333, 0.2691], ["H", 0.0, 0.3333, 0.2691], ["Nb", 0.6586, 0.4919, 0.9314], ["O", 0.6558, 0.9223, 0.7822], ["O", 0.8716, 0.556, 0.7913], ["O", 0.6394, 0.0316, 0.9083], ["O", 0.0998, 0.8179, 0.785], ["Hf", 0.34, 0.4945, 0.9365], ["Hf", 0.2776, 0.5144, 0.8136], ["O", 0.2003, 0.1666, 0.7197], ["O", 0.6538, 0.3374, 0.9655], ["O", 0.4498, 0.5803, 0.8442], ["N", 0.6858, 0.351, 0.9095], ["O", 0.4756, 0.3503, 0.7163], ["O", 0.6752, 0.3456, 0.6654], ["Hf", 0.8297, 0.8307, 0.6938], ["O", 0.2296, 0.6346, 0.8447], ["N", 0.1801, 0.347, 0.8487], ["Nb", 0.3592, 0.0509, 0.8596], ["N", 0.0118, 0.88, 0.7216], ["Hf", 0.7362, 0.1015, 0.864], ["O", 0.1764, 0.8454, 0.6642], ["Hf", 0.6806, 0.1962, 0.938], ["O", 0.7349, 0.7252, 0.7818], ["O", 0.3004, 0.445, 0.7283], ["O", 0.1814, 0.6653, 0.7244], ["O", 0.0153, 0.5253, 0.9607], ["Hf", 0.3608, 0.3131, 0.7566], ["O", 0.678, 0.8631, 0.9605], ["O", 0.0638, 0.0456, 0.9021], ["O", 0.7605, 0.9399, 0.7217], ["O", 0.3298, 0.1579, 0.9624], ["Hf", 0.7873, 0.9091, 0.8107], ["Nb", 0.1716, 0.998, 0.6949], ["O", 0.5104, 0.5009, 0.9629], ["O", 0.5619, 0.4202, 0.7755], ["O", 0.9117, 0.2042, 0.8975], ["O", 0.6766, 0.6578, 0.7239], ["O", 0.8353, 0.1734, 0.9609], ["O", 0.122, 0.5439, 0.7919], ["Hf", 0.5028, 0.8399, 0.935], ["Hf", 0.8949, 0.0394, 0.9281], ["O", 0.3424, 0.0796, 0.8999], ["Hf", 0.588, 0.7718, 0.7516], ["O", 0.6847, 0.8517, 0.6641], ["Hf", 0.1776, 0.0042, 0.9348], ["Hf", 0.3049, 0.3425, 0.6901], ["O", 0.4484, 0.416, 0.9081], ["O", 0.9814, 0.4824, 0.6647], ["O", 0.5486, 0.0975, 0.8522], ["Nb", 0.6605, 0.0162, 0.6967], ["O", 0.308, 0.9727, 0.714], ["Hf", 0.4327, 0.7398, 0.8683], ["Hf", 0.1348, 0.6621, 0.9263], ["N", 0.3397, 0.6713, 0.9594], ["Hf", 0.7823, 0.4677, 0.8688], ["O", 0.0019, 0.9841, 0.6646], ["Hf", 0.0962, 0.152, 0.8245], ["Hf", 0.1708, 0.511, 0.748], ["Hf", 0.8582, 0.3504, 0.6996], ["O", 0.8461, 0.3277, 0.8532], ["Hf", 0.0793, 0.6863, 0.8186], ["O", 0.2322, 0.8778, 0.8417], ["O", 0.9274, 0.6638, 0.849], ["O", 0.4021, 0.6251, 0.775], ["O", 0.7931, 0.4853, 0.7256], ["N", 0.0091, 0.001, 0.9603], ["O", 0.7928, 0.8853, 0.8986], ["O", 0.5892, 0.4081, 0.8501], ["N", 0.9842, 0.0195, 0.7849], ["O", 0.1797, 0.8358, 0.9614], ["Hf", 0.4071, 0.3885, 0.8634], ["O", 0.3094, 0.1688, 0.664], ["O", 0.8014, 0.6289, 0.9607], ["O", 0.8191, 0.1673, 0.6661], ["O", 0.9972, 0.3596, 0.7291], ["O", 0.4906, 0.8347, 0.7184], ["O", 0.2037, 0.5064, 0.9068], ["O", 0.2232, 0.3283, 0.789], ["O", 0.4858, 0.4852, 0.6638], ["Nb", 0.0977, 0.9659, 0.7631], ["N", 0.8072, 0.6632, 0.6665], ["O", 0.4957, 0.9791, 0.6652], ["O", 0.7605, 0.6193, 0.8986], ["O", 0.3429, 0.8084, 0.9019], ["O", 0.9744, 0.9385, 0.8419], ["O", 0.9874, 0.5319, 0.8943], ["O", 0.287, 0.1165, 0.7731], ["O", 0.3253, 0.6657, 0.6632], ["O", 0.2987, 0.1791, 0.8422], ["Hf", 0.6558, 0.4923, 0.6926], ["O", 0.0754, 0.8074, 0.909], ["O", 0.1569, 0.3302, 0.662], ["Nb", 0.7466, 0.5605, 0.7648], ["Hf", 0.3143, 0.7982, 0.6939], ["O", 0.1853, 0.3423, 0.962], ["O", 0.5155, 0.0186, 0.9619], ["O", 0.6229, 0.8859, 0.848], ["Hf", 0.9341, 0.8323, 0.8818], ["Hf", 0.046, 0.3904, 0.8764], ["N", 0.6836, 0.1672, 0.7174], ["O", 0.4987, 0.6872, 0.9066], ["O", 0.8821, 0.1122, 0.8321]]}, "structure_after_r2scan": {"lattice_angstrom": [[9.228, 5.328, 0.0], [-9.228, 5.328, 0.0], [0.0, 0.0, 43.742]], "sites_fractional": [["Si", 0.9954, 0.4975, 0.6279], ["Si", 0.1641, 0.8311, 0.6262], ["Si", 0.999, 0.9976, 0.6263], ["Si", 0.1606, 0.3316, 0.6254], ["Si", 0.3305, 0.6641, 0.6263], ["Si", 0.3286, 0.1656, 0.6263], ["Si", 0.4953, 0.4985, 0.6256], ["Si", 0.6662, 0.8341, 0.6267], ["Si", 0.4969, 0.9955, 0.6274], ["Si", 0.6671, 0.3343, 0.6272], ["Si", 0.8279, 0.6647, 0.6278], ["Si", 0.8313, 0.1666, 0.6276], ["C", 0.1633, 0.6645, 0.6127], ["C", 0.3319, 0.9995, 0.613], ["C", 0.1633, 0.165, 0.6118], ["C", 0.3297, 0.4979, 0.6118], ["C", 0.4986, 0.8318, 0.6123], ["C", 0.4982, 0.3316, 0.6129], ["C", 0.6624, 0.6657, 0.6123], ["C", 0.8337, 0.0013, 0.6128], ["C", 0.6636, 0.1649, 0.6135], ["C", 0.8313, 0.5001, 0.6125], ["C", 0.9975, 0.8307, 0.6126], ["C", 0.9952, 0.3319, 0.6123], ["Si", 0.1655, 0.666, 0.5693], ["Si", 0.3334, 0.0, 0.5693], ["Si", 0.1657, 0.166, 0.5688], ["Si", 0.3329, 0.5, 0.5688], ["Si", 0.4999, 0.8329, 0.5692], ["Si", 0.4999, 0.3329, 0.5692], ["Si", 0.6657, 0.6664, 0.5692], ["Si", 0.8338, 0.0007, 0.5693], ["Si", 0.6662, 0.1664, 0.5696], ["Si", 0.8332, 0.5003, 0.5694], ["Si", 0.9993, 0.8323, 0.5692], ["Si", 0.9986, 0.3328, 0.5692], ["C", 0.1667, 0.5, 0.5547], ["C", 0.3333, 0.8333, 0.5547], ["C", 0.1667, 1.0, 0.5547], ["C", 0.3333, 0.3333, 0.5547], ["C", 0.5, 0.6667, 0.5547], ["C", 0.5, 0.1667, 0.5547], ["C", 0.6667, 0.5, 0.5547], ["C", 0.8333, 0.8333, 0.5547], ["C", 0.6667, 1.0, 0.5547], ["C", 0.8333, 0.3333, 0.5547], ["C", 0.0, 0.6667, 0.5547], ["C", 0.0, 0.1667, 0.5547], ["Si", 0.1667, 0.5, 0.5114], ["Si", 0.3333, 0.8333, 0.5114], ["Si", 0.1667, 1.0, 0.5114], ["Si", 0.3333, 0.3333, 0.5114], ["Si", 0.5, 0.6667, 0.5114], ["Si", 0.5, 0.1667, 0.5114], ["Si", 0.6667, 0.5, 0.5114], ["Si", 0.8333, 0.8333, 0.5114], ["Si", 0.6667, 1.0, 0.5114], ["Si", 0.8333, 0.3333, 0.5114], ["Si", 0.0, 0.6667, 0.5114], ["Si", 0.0, 0.1667, 0.5114], ["C", 0.1667, 0.6667, 0.497], ["C", 0.3333, 0.0, 0.497], ["C", 0.1667, 0.1667, 0.497], ["C", 0.3333, 0.5, 0.497], ["C", 0.5, 0.8333, 0.497], ["C", 0.5, 0.3333, 0.497], ["C", 0.6667, 0.6667, 0.497], ["C", 0.8333, 0.0, 0.497], ["C", 0.6667, 0.1667, 0.497], ["C", 0.8333, 0.5, 0.497], ["C", 0.0, 0.8333, 0.497], ["C", 0.0, 0.3333, 0.497], ["Si", 0.1667, 0.6667, 0.4538], ["Si", 0.3333, 0.0, 0.4538], ["Si", 0.1667, 0.1667, 0.4538], ["Si", 0.3333, 0.5, 0.4538], ["Si", 0.5, 0.8333, 0.4538], ["Si", 0.5, 0.3333, 0.4538], ["Si", 0.6667, 0.6667, 0.4538], ["Si", 0.8333, 0.0, 0.4538], ["Si", 0.6667, 0.1667, 0.4538], ["Si", 0.8333, 0.5, 0.4538], ["Si", 0.0, 0.8333, 0.4538], ["Si", 0.0, 0.3333, 0.4538], ["C", 1.0, 0.5, 0.4395], ["C", 0.1667, 0.8333, 0.4395], ["C", 0.0, 0.0, 0.4395], ["C", 0.1667, 0.3333, 0.4395], ["C", 0.3333, 0.6667, 0.4395], ["C", 0.3333, 0.1667, 0.4395], ["C", 0.5, 0.5, 0.4395], ["C", 0.6667, 0.8333, 0.4395], ["C", 0.5, 1.0, 0.4395], ["C", 0.6667, 0.3333, 0.4395], ["C", 0.8333, 0.6667, 0.4395], ["C", 0.8333, 0.1667, 0.4395], ["Si", 1.0, 0.5, 0.3963], ["Si", 0.1667, 0.8333, 0.3963], ["Si", 0.0, 0.0, 0.3963], ["Si", 0.1667, 0.3333, 0.3963], ["Si", 0.3333, 0.6667, 0.3963], ["Si", 0.3333, 0.1667, 0.3963], ["Si", 0.5, 0.5, 0.3963], ["Si", 0.6667, 0.8333, 0.3963], ["Si", 0.5, 1.0, 0.3963], ["Si", 0.6667, 0.3333, 0.3963], ["Si", 0.8333, 0.6667, 0.3963], ["Si", 0.8333, 0.1667, 0.3963], ["C", 0.1667, 0.6667, 0.3818], ["C", 0.3333, 0.0, 0.3818], ["C", 0.1667, 0.1667, 0.3818], ["C", 0.3333, 0.5, 0.3818], ["C", 0.5, 0.8333, 0.3818], ["C", 0.5, 0.3333, 0.3818], ["C", 0.6667, 0.6667, 0.3818], ["C", 0.8333, 0.0, 0.3818], ["C", 0.6667, 0.1667, 0.3818], ["C", 0.8333, 0.5, 0.3818], ["C", 0.0, 0.8333, 0.3818], ["C", 0.0, 0.3333, 0.3818], ["H", 0.1667, 0.6667, 0.3574], ["H", 0.3333, 0.0, 0.3574], ["H", 0.1667, 0.1667, 0.3574], ["H", 0.3333, 0.5, 0.3574], ["H", 0.5, 0.8333, 0.3574], ["H", 0.5, 0.3333, 0.3574], ["H", 0.6667, 0.6667, 0.3574], ["H", 0.8333, 0.0, 0.3574], ["H", 0.6667, 0.1667, 0.3574], ["H", 0.8333, 0.5, 0.3574], ["H", 0.0, 0.8333, 0.3574], ["H", 0.0, 0.3333, 0.3574], ["Si", 0.0047, 0.5048, 0.9979], ["Si", 0.1704, 0.8323, 0.9997], ["Si", 0.0033, 0.9998, 0.999], ["Si", 0.1707, 0.3326, 0.9996], ["Si", 0.3345, 0.6667, 0.9993], ["Si", 0.3335, 0.1663, 0.9999], ["Si", 0.5042, 0.5015, 0.0011], ["Si", 0.6725, 0.8396, 0.9987], ["Si", 0.5014, 0.003, 0.0007], ["Si", 0.6665, 0.3357, 0.0029], ["Si", 0.8312, 0.6617, 0.9983], ["Si", 0.838, 0.1694, 0.9997], ["C", 0.1694, 0.6671, 0.0142], ["C", 0.335, 0.0004, 0.0145], ["C", 0.1681, 0.1666, 0.0146], ["C", 0.3364, 0.5012, 0.0142], ["C", 0.5028, 0.8354, 0.0134], ["C", 0.4995, 0.3338, 0.0153], ["C", 0.67, 0.6708, 0.0134], ["C", 0.837, 0.0029, 0.0138], ["C", 0.6697, 0.1682, 0.0143], ["C", 0.8366, 0.5006, 0.0142], ["C", 0.0003, 0.8299, 0.0129], ["C", 0.0035, 0.3363, 0.0127], ["Si", 0.1669, 0.6665, 0.0573], ["Si", 0.3333, 0.9997, 0.0575], ["Si", 0.1667, 0.1665, 0.0574], ["Si", 0.3338, 0.5002, 0.0574], ["Si", 0.5003, 0.8334, 0.0571], ["Si", 0.499, 0.3331, 0.058], ["Si", 0.6676, 0.668, 0.0571], ["Si", 0.8341, 0.0005, 0.0572], ["Si", 0.6673, 0.1666, 0.0577], ["Si", 0.8347, 0.5008, 0.0574], ["Si", 0.9996, 0.8321, 0.0567], ["Si", 0.0006, 0.3339, 0.0568], ["C", 0.1667, 0.5, 0.0718], ["C", 0.3333, 0.8333, 0.0718], ["C", 0.1667, 1.0, 0.0718], ["C", 0.3333, 0.3333, 0.0718], ["C", 0.5, 0.6667, 0.0718], ["C", 0.5, 0.1667, 0.0718], ["C", 0.6667, 0.5, 0.0718], ["C", 0.8333, 0.8333, 0.0718], ["C", 0.6667, 1.0, 0.0718], ["C", 0.8333, 0.3333, 0.0718], ["C", 0.0, 0.6667, 0.0718], ["C", 0.0, 0.1667, 0.0718], ["Si", 0.1667, 0.5, 0.1151], ["Si", 0.3333, 0.8333, 0.1151], ["Si", 0.1667, 1.0, 0.1151], ["Si", 0.3333, 0.3333, 0.1151], ["Si", 0.5, 0.6667, 0.1151], ["Si", 0.5, 0.1667, 0.1151], ["Si", 0.6667, 0.5, 0.1151], ["Si", 0.8333, 0.8333, 0.1151], ["Si", 0.6667, 1.0, 0.1151], ["Si", 0.8333, 0.3333, 0.1151], ["Si", 0.0, 0.6667, 0.1151], ["Si", 0.0, 0.1667, 0.1151], ["C", 0.1667, 0.6667, 0.1295], ["C", 0.3333, 0.0, 0.1295], ["C", 0.1667, 0.1667, 0.1295], ["C", 0.3333, 0.5, 0.1295], ["C", 0.5, 0.8333, 0.1295], ["C", 0.5, 0.3333, 0.1295], ["C", 0.6667, 0.6667, 0.1295], ["C", 0.8333, 0.0, 0.1295], ["C", 0.6667, 0.1667, 0.1295], ["C", 0.8333, 0.5, 0.1295], ["C", 0.0, 0.8333, 0.1295], ["C", 0.0, 0.3333, 0.1295], ["Si", 0.1667, 0.6667, 0.1727], ["Si", 0.3333, 0.0, 0.1727], ["Si", 0.1667, 0.1667, 0.1727], ["Si", 0.3333, 0.5, 0.1727], ["Si", 0.5, 0.8333, 0.1727], ["Si", 0.5, 0.3333, 0.1727], ["Si", 0.6667, 0.6667, 0.1727], ["Si", 0.8333, 0.0, 0.1727], ["Si", 0.6667, 0.1667, 0.1727], ["Si", 0.8333, 0.5, 0.1727], ["Si", 0.0, 0.8333, 0.1727], ["Si", 0.0, 0.3333, 0.1727], ["C", 1.0, 0.5, 0.187], ["C", 0.1667, 0.8333, 0.187], ["C", 0.0, 0.0, 0.187], ["C", 0.1667, 0.3333, 0.187], ["C", 0.3333, 0.6667, 0.187], ["C", 0.3333, 0.1667, 0.187], ["C", 0.5, 0.5, 0.187], ["C", 0.6667, 0.8333, 0.187], ["C", 0.5, 1.0, 0.187], ["C", 0.6667, 0.3333, 0.187], ["C", 0.8333, 0.6667, 0.187], ["C", 0.8333, 0.1667, 0.187], ["Si", 1.0, 0.5, 0.2302], ["Si", 0.1667, 0.8333, 0.2302], ["Si", 0.0, 0.0, 0.2302], ["Si", 0.1667, 0.3333, 0.2302], ["Si", 0.3333, 0.6667, 0.2302], ["Si", 0.3333, 0.1667, 0.2302], ["Si", 0.5, 0.5, 0.2302], ["Si", 0.6667, 0.8333, 0.2302], ["Si", 0.5, 1.0, 0.2302], ["Si", 0.6667, 0.3333, 0.2302], ["Si", 0.8333, 0.6667, 0.2302], ["Si", 0.8333, 0.1667, 0.2302], ["C", 0.1667, 0.6667, 0.2447], ["C", 0.3333, 0.0, 0.2447], ["C", 0.1667, 0.1667, 0.2447], ["C", 0.3333, 0.5, 0.2447], ["C", 0.5, 0.8333, 0.2447], ["C", 0.5, 0.3333, 0.2447], ["C", 0.6667, 0.6667, 0.2447], ["C", 0.8333, 0.0, 0.2447], ["C", 0.6667, 0.1667, 0.2447], ["C", 0.8333, 0.5, 0.2447], ["C", 0.0, 0.8333, 0.2447], ["C", 0.0, 0.3333, 0.2447], ["H", 0.1667, 0.6667, 0.2691], ["H", 0.3333, 0.0, 0.2691], ["H", 0.1667, 0.1667, 0.2691], ["H", 0.3333, 0.5, 0.2691], ["H", 0.5, 0.8333, 0.2691], ["H", 0.5, 0.3333, 0.2691], ["H", 0.6667, 0.6667, 0.2691], ["H", 0.8333, 0.0, 0.2691], ["H", 0.6667, 0.1667, 0.2691], ["H", 0.8333, 0.5, 0.2691], ["H", 0.0, 0.8333, 0.2691], ["H", 0.0, 0.3333, 0.2691], ["Nb", 0.6622, 0.4903, 0.9314], ["O", 0.6612, 0.9303, 0.782], ["O", 0.8876, 0.5781, 0.7888], ["O", 0.6454, 0.0245, 0.9084], ["O", 0.1231, 0.8411, 0.7854], ["Hf", 0.3394, 0.4902, 0.9364], ["Hf", 0.2917, 0.5347, 0.8132], ["O", 0.2068, 0.1608, 0.7212], ["O", 0.6544, 0.3324, 0.9654], ["O", 0.4611, 0.5924, 0.8448], ["N", 0.6901, 0.3492, 0.9096], ["O", 0.48, 0.3578, 0.717], ["O", 0.676, 0.3469, 0.6652], ["Hf", 0.8331, 0.835, 0.6932], ["O", 0.2738, 0.6873, 0.8397], ["N", 0.1876, 0.3648, 0.848], ["Nb", 0.3557, 0.0522, 0.8609], ["N", 0.0136, 0.8812, 0.7217], ["Hf", 0.741, 0.0993, 0.8631], ["O", 0.1761, 0.8417, 0.6644], ["Hf", 0.6762, 0.1897, 0.9377], ["O", 0.7449, 0.7377, 0.7807], ["O", 0.2933, 0.4377, 0.7282], ["O", 0.1826, 0.655, 0.7247], ["O", 0.015, 0.5241, 0.9606], ["Hf", 0.3729, 0.328, 0.7575], ["O", 0.6789, 0.8607, 0.9607], ["O", 0.0654, 0.0423, 0.9025], ["O", 0.7627, 0.9429, 0.7212], ["O", 0.3284, 0.1545, 0.9629], ["Hf", 0.8001, 0.9178, 0.8089], ["Nb", 0.173, 0.992, 0.6946], ["O", 0.5107, 0.4993, 0.963], ["O", 0.5742, 0.4346, 0.7759], ["O", 0.9131, 0.1942, 0.8972], ["O", 0.6836, 0.6616, 0.7239], ["O", 0.832, 0.1703, 0.9608], ["O", 0.1259, 0.5503, 0.793], ["Hf", 0.4998, 0.834, 0.9353], ["Hf", 0.8882, 0.0278, 0.9282], ["O", 0.3477, 0.0789, 0.9014], ["Hf", 0.5961, 0.7812, 0.7512], ["O", 0.6848, 0.8527, 0.664], ["Hf", 0.1763, 0.0, 0.9355], ["Hf", 0.3051, 0.3372, 0.6904], ["O", 0.4502, 0.4144, 0.9079], ["O", 0.9836, 0.4844, 0.6649], ["O", 0.5297, 0.0517, 0.8537], ["Nb", 0.6592, 0.0175, 0.696], ["O", 0.3049, 0.9646, 0.7154], ["Hf", 0.4537, 0.7606, 0.867], ["Hf", 0.1368, 0.6598, 0.9259], ["N", 0.3385, 0.6662, 0.9596], ["Hf", 0.7857, 0.4697, 0.8687], ["O", 0.0035, 0.9851, 0.6646], ["Hf", 0.1044, 0.1665, 0.8235], ["Hf", 0.1628, 0.4981, 0.749], ["Hf", 0.8573, 0.3495, 0.699], ["O", 0.8378, 0.32, 0.8543], ["Hf", 0.0868, 0.7011, 0.8173], ["O", 0.2023, 0.8855, 0.8476], ["O", 0.9252, 0.664, 0.8475], ["O", 0.4112, 0.6276, 0.7739], ["O", 0.794, 0.485, 0.7246], ["N", 0.0085, 0.9985, 0.9605], ["O", 0.7962, 0.8738, 0.8986], ["O", 0.5886, 0.4004, 0.8508], ["N", 0.9987, 0.0353, 0.7833], ["O", 0.1819, 0.8341, 0.9619], ["Hf", 0.4136, 0.3986, 0.8632], ["O", 0.3101, 0.1662, 0.6643], ["O", 0.8028, 0.6272, 0.961], ["O", 0.8202, 0.1684, 0.666], ["O", 0.9893, 0.3523, 0.7298], ["O", 0.4914, 0.8366, 0.7185], ["O", 0.1944, 0.4927, 0.9083], ["O", 0.2273, 0.3427, 0.7884], ["O", 0.4843, 0.4825, 0.6639], ["Nb", 0.1147, 0.9852, 0.7616], ["N", 0.8077, 0.6653, 0.6664], ["O", 0.4927, 0.9785, 0.6653], ["O", 0.7653, 0.6168, 0.8989], ["O", 0.3429, 0.8041, 0.9026], ["O", 0.9757, 0.9478, 0.841], ["O", 0.9953, 0.5351, 0.8917], ["O", 0.3004, 0.1355, 0.7753], ["O", 0.3272, 0.6644, 0.6634], ["O", 0.2992, 0.188, 0.8444], ["Hf", 0.6571, 0.4937, 0.6917], ["O", 0.0741, 0.803, 0.91], ["O", 0.1591, 0.3292, 0.6625], ["Nb", 0.7556, 0.572, 0.7627], ["Hf", 0.3124, 0.7913, 0.6945], ["O", 0.1873, 0.3402, 0.9624], ["O", 0.5135, 0.0137, 0.962], ["O", 0.651, 0.8892, 0.8467], ["Hf", 0.9444, 0.8351, 0.8802], ["Hf", 0.0419, 0.3817, 0.8769], ["N", 0.6807, 0.1676, 0.7166], ["O", 0.496, 0.6848, 0.9064], ["O", 0.894, 0.1276, 0.8306]]}, "definitions": "The barrier for holes is the channel's valence edge less the insulator's, and that for electrons is the insulator's conduction edge less the channel's. By our own rule, the glass's valence edge passes over one filled level for every 20 anions, which in oxides usually puts it 0.2 to 0.7 eV under the highest, and with nitrogen can put it further. Its conduction edge passes over up to as many empty levels that are spread over fewer than ten atoms.", "run_times": ["r²SCAN and HSE06 on the channel's crystal (8 atoms): 8 s on 16 vCPUs (Intel Xeon).", "melt, quench and vibrations of the glass with PET-MAD, 6 runs (105 atoms): 1,844 to 2,011 s each on 4 vCPUs (AMD EPYC).", "r²SCAN relaxation of the glass in the DFT code, 6 runs (105 atoms): 207 to 831 s each on 16 vCPUs (AMD EPYC, Intel Xeon).", "levels of the glass in the DFT code, once with HSE06 and twice with dielectric-dependent PBE0, 6 runs (105 atoms): 515 to 968 s each on 16 vCPUs (AMD EPYC, Intel Xeon).", "melt and quench of the insulator on the channel with PET-MAD, 10 runs (269 atoms): 664 to 19,338 s each on 16 vCPUs (AMD EPYC, Intel Xeon).", "r²SCAN relaxation of the stack in the DFT code, 10 runs (365 atoms): 257 to 823 s each on 16 vCPUs (AMD EPYC, Intel Xeon)."]}